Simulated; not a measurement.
{"pair": "C–Ca", "atomic_numbers": [6, 20], "series": ["Short-range repulsion between C and another atom", "Short-range repulsion between Ca and another atom"], "about": "The energy of two neutral atoms as they're pushed together, over that of the separate atoms in the same method. It sets how an ion scatters and slows in plasma etching, sputtering and implantation. Each value is that of the lowest electronic state found with the nuclei at rest. A real collision can be too fast to stay in that state, and can eject electrons, and in a solid the neighbours change the last few eV.", "method": "All-electron calculations in PySCF, spin-unrestricted, with scalar relativity (spin-free X2C), Gaussian nuclei, density fitting and no spin–orbit coupling. The basis is Dyall's uncontracted all-electron triple-zeta one, to which we added even-tempered diffuse functions, and d and f functions in its gaps. It has no counterpoise correction. Of the functionals, r²SCAN is the main one, and only ωB97M-V has a term for dispersion.", "search": "At each distance r²SCAN searched the spins and the numbers of filled σ, π, δ and φ orbitals, in the like double-zeta basis, with real orbitals and the symmetry C2v. It moved one electron at a time, tried the neighbouring distances' configurations and orbitals, and tried opposite spins on the two atoms. The other methods ranked up to twelve of its configurations within 2 eV of its lowest, in that basis. Its own lowest few and each of theirs were then run in the triple-zeta basis, where each method gives its lowest. They all start from r²SCAN's orbitals, so they can miss a state that it puts higher or lacks, as where Hartree–Fock would part the two spins further, or slide into another of the same symmetry. No solution's stability was tested, so one may be a saddle point, and too high. For each free atom, up to eight within 2 eV were run in every method. A d-block atom was also run from every high-spin filling of its s and d orbitals, and of their hybrids. Under about 100 eV, Hartree–Fock then made a like search of its own for the pair, and gives the lower of its two results. MP2 and CCSD(T) weren't run on that search's states.", "correlated_methods": "CCSD(T) is unrestricted MP2 in the triple-zeta basis, plus the difference between CCSD(T) and MP2 in the double-zeta one, without its highest empty orbitals. For the pair it's the lowest over the configurations that are lowest in r²SCAN, ωB97M-V or MP2. A run with an amplitude over 0.6 has broken down, and isn't counted, for the pair or for an atom. CCSD(T) also needs the same Hartree–Fock determinant in both bases. So under 100 eV it isn't given where a jump in the difference between their MP2 correlation energies suggests otherwise, as at about 0.2% of points. MP2 and CCSD(T) correlate all 26 electrons.", "formulas": "ZBL, Kr–C and Molière aren't calculations of this pair. They're the general screened Coulomb formulas that simulators of sputtering and implantation use, with the last two on Firsov's screening length, as in SDTrimSP's manual (Mutzke et al., report IPP 2019-02).", "numerical_checks": "A sample of 89 pairs was searched again, about twice as widely. Atoms with open d shells are the hardest to search, and there is one such atom in 39 of those pairs, and two in 14. Of the sample's 1845 distances, the second search was over 0.05 eV lower at 5 (at worst by 0.08 eV, for Mg–La at 2.2 Å, or 4% of its energy of 2.11 eV), and the first at 4 (at worst by 0.12 eV, for Br–Zr at 2 Å, or 7.1% of its energy of -1.67 eV). At 24 test geometries of 12 pairs, a much finer grid, exact integrals on the same density, and dropping fewer nearly dependent functions each moved r²SCAN's repulsion by at most 0.004 eV, and at most 0.7%.", "lab_check": "This sort of pair hasn't been checked against measurements, which we have only for pairs of noble gases. Pairs of noble gases missed our check against 26 curves of 14 pairs, which were fitted to the scattering of fast beams between 1954 and 1974, and mostly come from one review (Leonas, Sov. Phys. Usp. 15, 266 (1973)). At the middles of those curves, from 0.4 to 78 eV, r²SCAN's closest approach is off by a mean 5.4% (the mark was 5%, the signed mean is +3.7% and the worst 13%), CCSD(T)'s by 5.4% and the ZBL formula's by 9.7%. In its changes between pairs, of a mean 0.61 Å, r²SCAN is off by 21% (the mark was a third), with the right sign in 219 of the 222 over 0.1 Å.", "free_atoms_in_r²SCAN": {"C": {"spin": 2, "highest_filled_level_eV": -6.57}, "Ca": {"spin": 0, "highest_filled_level_eV": -3.83}}, "energies_eV": [{"distance_Å": 0.1, "r²SCAN": 8947.0, "LDA": 8939.0, "PBE0": 8946.8, "ωB97M-V": 8949.5, "Hartree–Fock": 8957.7, "MP2": 8948.5, "CCSD(T)": 8950.3, "ZBL": 8645.2, "Kr–C": 8966.8, "Molière": 8558.1}, {"distance_Å": 0.125, "r²SCAN": 6294.1, "LDA": 6285.5, "PBE0": 6293.7, "ωB97M-V": 6296.3, "Hartree–Fock": 6304.6, "MP2": 6295.8, "CCSD(T)": 6297.5, "ZBL": 6029.8, "Kr–C": 6272.5, "Molière": 5998.6}, {"distance_Å": 0.15, "r²SCAN": 4658.5, "LDA": 4649.4, "PBE0": 4658.2, "ωB97M-V": 4660.5, "Hartree–Fock": 4669.3, "MP2": 4660.9, "CCSD(T)": 4662.5, "ZBL": 4413.7, "Kr–C": 4610.2, "Molière": 4415.2}, {"distance_Å": 0.2, "r²SCAN": 2781.6, "LDA": 2773.3, "PBE0": 2781.4, "ωB97M-V": 2783.4, "Hartree–Fock": 2790.9, "MP2": 2784.0, "CCSD(T)": 2785.0, "ZBL": 2595.8, "Kr–C": 2745.4, "Molière": 2638.6}, {"distance_Å": 0.25, "r²SCAN": 1765.7, "LDA": 1758.8, "PBE0": 1765.6, "ωB97M-V": 1767.1, "Hartree–Fock": 1773.1, "MP2": 1767.4, "CCSD(T)": 1768.1, "ZBL": 1654.9, "Kr–C": 1779.7, "Molière": 1724.0}, {"distance_Å": 0.3, "r²SCAN": 1171.9, "LDA": 1165.9, "PBE0": 1171.9, "ωB97M-V": 1173.1, "Hartree–Fock": 1178.2, "MP2": 1173.1, "CCSD(T)": 1173.8, "ZBL": 1113.0, "Kr–C": 1219.1, "Molière": 1197.8}, {"distance_Å": 0.35, "r²SCAN": 811.7, "LDA": 806.2, "PBE0": 811.7, "ωB97M-V": 812.7, "Hartree–Fock": 817.5, "MP2": 812.7, "CCSD(T)": 813.3, "ZBL": 778.4, "Kr–C": 868.1, "Molière": 870.3}, {"distance_Å": 0.4, "r²SCAN": 585.3, "LDA": 580.2, "PBE0": 585.3, "ωB97M-V": 586.3, "Hartree–Fock": 591.1, "MP2": 586.3, "CCSD(T)": 587.0, "ZBL": 561.2, "Kr–C": 636.3, "Molière": 653.9}, {"distance_Å": 0.45, "r²SCAN": 437.1, "LDA": 432.4, "PBE0": 437.2, "ωB97M-V": 438.2, "Hartree–Fock": 442.9, "MP2": 438.2, "CCSD(T)": 438.9, "ZBL": 414.7, "Kr–C": 476.9, "Molière": 504.0}, {"distance_Å": 0.5, "r²SCAN": 334.8, "LDA": 330.6, "PBE0": 334.9, "ωB97M-V": 335.8, "Hartree–Fock": 340.5, "MP2": 335.9, "CCSD(T)": 336.6, "ZBL": 312.8, "Kr–C": 364.1, "Molière": 396.3}, {"distance_Å": 0.6, "r²SCAN": 199.9, "LDA": 196.6, "PBE0": 200.1, "ωB97M-V": 200.8, "Hartree–Fock": 205.3, "MP2": 201.2, "CCSD(T)": 201.8, "ZBL": 186.8, "Kr–C": 221.6, "Molière": 255.7}, {"distance_Å": 0.7, "r²SCAN": 116.0, "LDA": 113.3, "PBE0": 116.2, "ωB97M-V": 116.7, "Hartree–Fock": 120.9, "MP2": 117.2, "CCSD(T)": 117.8, "ZBL": 117.3, "Kr–C": 141.2, "Molière": 171.6}, {"distance_Å": 0.8, "r²SCAN": 66.11, "LDA": 63.8, "PBE0": 66.3, "ωB97M-V": 66.77, "Hartree–Fock": 70.63, "MP2": 67.33, "CCSD(T)": 67.89, "ZBL": 76.57, "Kr–C": 93.28, "Molière": 118.3}, {"distance_Å": 0.9, "r²SCAN": 37.67, "LDA": 35.67, "PBE0": 37.88, "ωB97M-V": 38.29, "Hartree–Fock": 42.02, "MP2": 38.88, "CCSD(T)": 39.41, "ZBL": 51.45, "Kr–C": 63.41, "Molière": 83.1}, {"distance_Å": 1.0, "r²SCAN": 21.71, "LDA": 19.95, "PBE0": 21.94, "ωB97M-V": 22.32, "Hartree–Fock": 25.98, "MP2": 22.89, "CCSD(T)": 23.42, "ZBL": 35.39, "Kr–C": 44.12, "Molière": 59.19}, {"distance_Å": 1.1, "r²SCAN": 12.74, "LDA": 11.2, "PBE0": 13.02, "ωB97M-V": 13.38, "Hartree–Fock": 17.02, "MP2": 13.88, "CCSD(T)": 14.42, "ZBL": 24.81, "Kr–C": 31.29, "Molière": 42.61}, {"distance_Å": 1.2, "r²SCAN": 7.553, "LDA": 6.194, "PBE0": 7.89, "ωB97M-V": 8.262, "Hartree–Fock": 11.91, "MP2": 8.668, "CCSD(T)": 9.218, "ZBL": 17.68, "Kr–C": 22.53, "Molière": 30.94}, {"distance_Å": 1.3, "r²SCAN": 4.386, "LDA": 3.151, "PBE0": 4.772, "ωB97M-V": 5.154, "Hartree–Fock": 8.777, "MP2": 5.475, "CCSD(T)": 6.016, "ZBL": 12.78, "Kr–C": 16.44, "Molière": 22.63}, {"distance_Å": 1.4, "r²SCAN": 2.35, "LDA": 1.206, "PBE0": 2.748, "ωB97M-V": 3.116, "Hartree–Fock": 6.629, "MP2": 3.404, "CCSD(T)": 3.891, "ZBL": 9.353, "Kr–C": 12.12, "Molière": 16.65}, {"distance_Å": 1.5, "r²SCAN": 1.007, "LDA": -0.062, "PBE0": 1.389, "ωB97M-V": 1.72, "Hartree–Fock": 5.049, "MP2": 2.026, "CCSD(T)": 2.425, "ZBL": 6.925, "Kr–C": 9.012, "Molière": 12.32}, {"distance_Å": 1.6, "r²SCAN": 0.138, "LDA": -0.864, "PBE0": 0.497, "ωB97M-V": 0.779, "Hartree–Fock": 3.218, "MP2": 1.119, "CCSD(T)": 1.428, "ZBL": 5.182, "Kr–C": 6.75, "Molière": 9.151}, {"distance_Å": 1.8, "r²SCAN": -1.424, "LDA": -2.06, "PBE0": -0.984, "ωB97M-V": -0.466, "Hartree–Fock": 0.166, "MP2": -0.378, "CCSD(T)": -0.141, "ZBL": 2.987, "Kr–C": 3.852, "Molière": 5.108}, {"distance_Å": 2.0, "r²SCAN": -2.443, "LDA": -2.721, "PBE0": -2.08, "ωB97M-V": -1.61, "Hartree–Fock": -1.37, "MP2": -1.635, "CCSD(T)": -1.414, "ZBL": 1.782, "Kr–C": 2.237, "Molière": 2.887}], "closest_approach": {"about": "The turning point of a head-on collision with that energy in the centre-of-mass frame, by interpolating each method's energies.", "values": [{"energy_eV": 1, "distance_Å": {"r²SCAN": 1.501, "LDA": 1.414, "PBE0": 1.54, "ωB97M-V": 1.573, "Hartree–Fock": 1.732, "MP2": 1.614, "CCSD(T)": 1.649, "ZBL": 2.239, "Kr–C": 2.305, "Molière": 2.381}, "formulas'_errors_in_%_of_r²SCAN's_distance": {"ZBL": 49.2, "Kr–C": 53.6, "Molière": 58.7}, "of_the_methods_but_Hartree–Fock": {"spread_in_%_of_r²SCAN's_distance": 15.7, "against_ZBL": "all stop the atoms closer together"}}, {"energy_eV": 3, "distance_Å": {"r²SCAN": 1.363, "LDA": 1.306, "PBE0": 1.385, "ωB97M-V": 1.407, "Hartree–Fock": 1.612, "MP2": 1.425, "CCSD(T)": 1.456, "ZBL": 1.798, "Kr–C": 1.891, "Molière": 1.986}, "formulas'_errors_in_%_of_r²SCAN's_distance": {"ZBL": 31.9, "Kr–C": 38.7, "Molière": 45.7}, "of_the_methods_but_Hartree–Fock": {"spread_in_%_of_r²SCAN's_distance": 11.0, "against_ZBL": "all stop the atoms closer together"}}, {"energy_eV": 10, "distance_Å": {"r²SCAN": 1.146, "LDA": 1.12, "PBE0": 1.152, "ωB97M-V": 1.16, "Hartree–Fock": 1.256, "MP2": 1.169, "CCSD(T)": 1.181, "ZBL": 1.378, "Kr–C": 1.465, "Molière": 1.57}, "formulas'_errors_in_%_of_r²SCAN's_distance": {"ZBL": 20.2, "Kr–C": 27.8, "Molière": 36.9}, "of_the_methods_but_Hartree–Fock": {"spread_in_%_of_r²SCAN's_distance": 5.4, "against_ZBL": "all stop the atoms closer together"}}, {"energy_eV": 30, "distance_Å": {"r²SCAN": 0.941, "LDA": 0.93, "PBE0": 0.942, "ωB97M-V": 0.945, "Hartree–Fock": 0.969, "MP2": 0.948, "CCSD(T)": 0.952, "ZBL": 1.046, "Kr–C": 1.113, "Molière": 1.21}, "formulas'_errors_in_%_of_r²SCAN's_distance": {"ZBL": 11.1, "Kr–C": 18.2, "Molière": 28.6}, "of_the_methods_but_Hartree–Fock": {"spread_in_%_of_r²SCAN's_distance": 2.3, "against_ZBL": "all stop the atoms closer together"}}, {"energy_eV": 100, "distance_Å": {"r²SCAN": 0.727, "LDA": 0.722, "PBE0": 0.727, "ωB97M-V": 0.728, "Hartree–Fock": 0.735, "MP2": 0.729, "CCSD(T)": 0.73, "ZBL": 0.737, "Kr–C": 0.783, "Molière": 0.847}, "formulas'_errors_in_%_of_r²SCAN's_distance": {"ZBL": 1.4, "Kr–C": 7.7, "Molière": 16.6}, "of_the_methods_but_Hartree–Fock": {"spread_in_%_of_r²SCAN's_distance": 1.1, "against_ZBL": "all stop the atoms closer together"}}, {"energy_eV": 300, "distance_Å": {"r²SCAN": 0.521, "LDA": 0.518, "PBE0": 0.521, "ωB97M-V": 0.522, "Hartree–Fock": 0.525, "MP2": 0.522, "CCSD(T)": 0.522, "ZBL": 0.508, "Kr–C": 0.538, "Molière": 0.562}, "formulas'_errors_in_%_of_r²SCAN's_distance": {"ZBL": -2.6, "Kr–C": 3.2, "Molière": 7.9}, "of_the_methods_but_Hartree–Fock": {"spread_in_%_of_r²SCAN's_distance": 0.7, "against_ZBL": "all stop the atoms farther apart"}}, {"energy_eV": 1000, "distance_Å": {"r²SCAN": 0.3209, "LDA": 0.3201, "PBE0": 0.3209, "ωB97M-V": 0.3211, "Hartree–Fock": 0.3217, "MP2": 0.3211, "CCSD(T)": 0.3212, "ZBL": 0.3145, "Kr–C": 0.3286, "Molière": 0.3275}, "formulas'_errors_in_%_of_r²SCAN's_distance": {"ZBL": -2.0, "Kr–C": 2.4, "Molière": 2.1}, "of_the_methods_but_Hartree–Fock": {"spread_in_%_of_r²SCAN's_distance": 0.3, "against_ZBL": "all stop the atoms farther apart"}}, {"energy_eV": 3000, "distance_Å": {"r²SCAN": 0.1922, "LDA": 0.1919, "PBE0": 0.1922, "ωB97M-V": 0.1922, "Hartree–Fock": 0.1925, "MP2": 0.1922, "CCSD(T)": 0.1923, "ZBL": 0.1854, "Kr–C": 0.1907, "Molière": 0.1865}, "formulas'_errors_in_%_of_r²SCAN's_distance": {"ZBL": -3.5, "Kr–C": -0.8, "Molière": -2.9}, "of_the_methods_but_Hartree–Fock": {"spread_in_%_of_r²SCAN's_distance": 0.2, "against_ZBL": "all stop the atoms farther apart"}}]}, "momentum_transfer_cross_section": {"about": "The classical scattering integral of 1 − cos θ over the impact area, at that energy in the centre-of-mass frame, by our own quadrature. A calculated curve counts only where it's positive, so the pair's attraction is left out. The nuclear stopping is the energy that the moving atom loses to one at rest, integrated over the impact area, and so is that area times half its loss in a head-on collision. It's for the elements' mean masses, and leaves out electronic stopping.", "values": [{"energy_eV": 100, "area_Å²": {"r²SCAN": 1.96, "LDA": 1.94, "PBE0": 1.96, "ωB97M-V": 1.97, "Hartree–Fock": 2.02, "MP2": 1.98, "CCSD(T)": 1.98, "ZBL": 2.15, "Kr–C": 2.43, "Molière": 2.88}, "formulas'_errors_in_%_of_r²SCAN's_area": {"ZBL": 9.5, "Kr–C": 23.9, "Molière": 46.8}, "nuclear_stopping": {"C on Ca": {"energy_in_the_laboratory_eV": 130, "eV_Å²": {"r²SCAN": 90.6, "ZBL": 99.1}}, "Ca on C": {"energy_in_the_laboratory_eV": 434, "eV_Å²": {"r²SCAN": 302.0, "ZBL": 331.0}}}}, {"energy_eV": 300, "area_Å²": {"r²SCAN": 1.11, "LDA": 1.1, "PBE0": 1.11, "ωB97M-V": 1.11, "Hartree–Fock": 1.13, "MP2": 1.12, "CCSD(T)": 1.12, "ZBL": 1.07, "Kr–C": 1.21, "Molière": 1.37}, "formulas'_errors_in_%_of_r²SCAN's_area": {"ZBL": -3.8, "Kr–C": 8.4, "Molière": 23.3}, "nuclear_stopping": {"C on Ca": {"energy_in_the_laboratory_eV": 390, "eV_Å²": {"r²SCAN": 154.0, "ZBL": 148.0}}, "Ca on C": {"energy_in_the_laboratory_eV": 1301, "eV_Å²": {"r²SCAN": 514.0, "ZBL": 494.0}}}}, {"energy_eV": 1000, "area_Å²": {"r²SCAN": 0.461, "LDA": 0.458, "PBE0": 0.461, "ωB97M-V": 0.462, "Hartree–Fock": 0.464, "MP2": 0.461, "CCSD(T)": 0.462, "ZBL": 0.44, "Kr–C": 0.487, "Molière": 0.507}, "formulas'_errors_in_%_of_r²SCAN's_area": {"ZBL": -4.6, "Kr–C": 5.7, "Molière": 9.9}, "nuclear_stopping": {"C on Ca": {"energy_in_the_laboratory_eV": 1300, "eV_Å²": {"r²SCAN": 213.0, "ZBL": 203.0}}, "Ca on C": {"energy_in_the_laboratory_eV": 4337, "eV_Å²": {"r²SCAN": 709.0, "ZBL": 677.0}}}}, {"energy_eV": 3000, "area_Å²": {"r²SCAN": 0.179, "LDA": 0.179, "PBE0": 0.179, "ωB97M-V": 0.18, "Hartree–Fock": 0.18, "MP2": 0.18, "CCSD(T)": 0.18, "ZBL": 0.169, "Kr–C": 0.181, "Molière": 0.177}, "formulas'_errors_in_%_of_r²SCAN's_area": {"ZBL": -6.0, "Kr–C": 1.1, "Molière": -1.1}, "nuclear_stopping": {"C on Ca": {"energy_in_the_laboratory_eV": 3899, "eV_Å²": {"r²SCAN": 248.0, "ZBL": 233.0}}, "Ca on C": {"energy_in_the_laboratory_eV": 13010, "eV_Å²": {"r²SCAN": 828.0, "ZBL": 778.0}}}}]}, "electronic_states": {"about": "In r²SCAN. The screening is the energy as a share of the bare nuclei's repulsion. The spin is the excess of electrons with one spin over those with the other, or 2S. Where S² is well over S(S + 1), the determinant mixes several spin states, and its spin needn't be the true ground state's. Other methods' spins are given where their lowest configuration's differs. A dipole is positive if the second atom's end is. The next configuration's energy is over the lowest's, and is given only where one that was run lies within 1 eV. It has to differ in its numbers of σ, π, δ or φ electrons, or of doubly filled orbitals.", "values": [{"distance_Å": 0.1, "screening": 0.518, "electrons": "13 σ, 12 π, 1 δ", "spin": 2, "S²": 2.0, "highest_filled_level_eV": -3.53, "dipole_D": 2.26, "starts_tried": 20}, {"distance_Å": 0.125, "screening": 0.455, "electrons": "13 σ, 12 π, 1 δ", "spin": 2, "S²": 2.0, "highest_filled_level_eV": -2.56, "dipole_D": 1.95, "starts_tried": 22}, {"distance_Å": 0.15, "screening": 0.404, "electrons": "13 σ, 12 π, 1 δ", "spin": 0, "S²": 0.73, "highest_filled_level_eV": -3.39, "dipole_D": 2.84, "spin_in_other_methods": {"Hartree–Fock": 2, "MP2": 2, "CCSD(T)": 2}, "next_configuration_eV": 0.0, "starts_tried": 16}, {"distance_Å": 0.2, "screening": 0.322, "electrons": "14 σ, 12 π", "spin": 0, "S²": 0.56, "highest_filled_level_eV": -4.08, "dipole_D": 3.1, "next_configuration_eV": 0.23, "starts_tried": 14}, {"distance_Å": 0.25, "screening": 0.255, "electrons": "14 σ, 12 π", "spin": 0, "S²": 0.53, "highest_filled_level_eV": -4.12, "dipole_D": 2.75, "next_configuration_eV": 0.23, "starts_tried": 13}, {"distance_Å": 0.3, "screening": 0.203, "electrons": "14 σ, 12 π", "spin": 0, "S²": 0.47, "highest_filled_level_eV": -4.12, "dipole_D": 2.38, "next_configuration_eV": 0.27, "starts_tried": 13}, {"distance_Å": 0.35, "screening": 0.164, "electrons": "14 σ, 12 π", "spin": 0, "S²": 0.0, "highest_filled_level_eV": -4.11, "dipole_D": 2.28, "next_configuration_eV": 0.58, "starts_tried": 12}, {"distance_Å": 0.4, "screening": 0.135, "electrons": "14 σ, 12 π", "spin": 0, "S²": 0.0, "highest_filled_level_eV": -4.08, "dipole_D": 1.57, "starts_tried": 10}, {"distance_Å": 0.45, "screening": 0.114, "electrons": "14 σ, 12 π", "spin": 0, "S²": 0.0, "highest_filled_level_eV": -4.27, "dipole_D": 0.77, "starts_tried": 5}, {"distance_Å": 0.5, "screening": 0.0969, "electrons": "14 σ, 12 π", "spin": 0, "S²": 0.0, "highest_filled_level_eV": -4.98, "dipole_D": 0.04, "starts_tried": 5}, {"distance_Å": 0.6, "screening": 0.0694, "electrons": "14 σ, 12 π", "spin": 0, "S²": 0.0, "highest_filled_level_eV": -5.59, "dipole_D": -0.15, "starts_tried": 5}, {"distance_Å": 0.7, "screening": 0.047, "electrons": "14 σ, 12 π", "spin": 0, "S²": 0.0, "highest_filled_level_eV": -4.93, "dipole_D": 0.79, "starts_tried": 5}, {"distance_Å": 0.8, "screening": 0.0306, "electrons": "14 σ, 12 π", "spin": 0, "S²": 0.0, "highest_filled_level_eV": -4.88, "dipole_D": 2.11, "starts_tried": 5}, {"distance_Å": 0.9, "screening": 0.0196, "electrons": "14 σ, 12 π", "spin": 0, "S²": 0.0, "highest_filled_level_eV": -4.94, "dipole_D": 3.45, "starts_tried": 5}, {"distance_Å": 1.0, "screening": 0.0126, "electrons": "14 σ, 12 π", "spin": 0, "S²": 0.0, "highest_filled_level_eV": -4.91, "dipole_D": 4.6, "starts_tried": 5}, {"distance_Å": 1.1, "screening": 0.00811, "electrons": "14 σ, 12 π", "spin": 0, "S²": 0.0, "highest_filled_level_eV": -4.72, "dipole_D": 5.45, "starts_tried": 6}, {"distance_Å": 1.2, "screening": 0.00525, "electrons": "14 σ, 12 π", "spin": 0, "S²": 0.0, "highest_filled_level_eV": -4.38, "dipole_D": 5.98, "starts_tried": 7}, {"distance_Å": 1.3, "screening": 0.0033, "electrons": "14 σ, 12 π", "spin": 0, "S²": 0.0, "highest_filled_level_eV": -4.0, "dipole_D": 6.33, "starts_tried": 7}, {"distance_Å": 1.4, "screening": 0.0019, "electrons": "14 σ, 12 π", "spin": 0, "S²": 0.0, "highest_filled_level_eV": -3.66, "dipole_D": 6.68, "starts_tried": 7}, {"distance_Å": 1.5, "screening": 0.000874, "electrons": "14 σ, 12 π", "spin": 0, "S²": 0.0, "highest_filled_level_eV": -3.38, "dipole_D": 7.1, "next_configuration_eV": 0.52, "starts_tried": 11}, {"distance_Å": 1.6, "screening": 0.000128, "electrons": "14 σ, 12 π", "spin": 0, "S²": 0.0, "highest_filled_level_eV": -3.16, "dipole_D": 7.57, "spin_in_other_methods": {"Hartree–Fock": 4}, "next_configuration_eV": 0.02, "starts_tried": 16}, {"distance_Å": 1.8, "screening": -0.00148, "electrons": "15 σ, 11 π", "spin": 2, "S²": 2.01, "highest_filled_level_eV": -2.73, "dipole_D": 7.07, "spin_in_other_methods": {"Hartree–Fock": 4, "MP2": 4, "CCSD(T)": 4}, "next_configuration_eV": 0.15, "starts_tried": 19}, {"distance_Å": 2.0, "screening": -0.00283, "electrons": "16 σ, 10 π", "spin": 4, "S²": 6.0, "highest_filled_level_eV": -3.45, "dipole_D": 2.22, "next_configuration_eV": 0.54, "starts_tried": 20}]}, "convergence_with_the_basis": [{"distance_Å": 0.2, "r²SCAN_eV": {"double_zeta": 2788.7, "triple_zeta": 2781.6, "quadruple_zeta": 2780.7}, "triple_over_quadruple_in_%": 0.0}, {"distance_Å": 0.5, "r²SCAN_eV": {"double_zeta": 340.8, "triple_zeta": 334.8, "quadruple_zeta": 334.6}, "triple_over_quadruple_in_%": 0.1}, {"distance_Å": 1.0, "r²SCAN_eV": {"double_zeta": 22.89, "triple_zeta": 21.71, "quadruple_zeta": 21.6}, "triple_over_quadruple_in_%": 0.5}, {"distance_Å": 1.4, "r²SCAN_eV": {"double_zeta": 2.699, "triple_zeta": 2.35, "quadruple_zeta": 2.322}, "triple_over_quadruple_in_%": 1.2}], "against_VASP": {"about": "How close VASP's PAW files can come. These are other runs than those above: r²SCAN without spin and with Fermi smearing of 0.3 eV, for the pair and its atoms, so that both codes treat spin and occupations alike. The values are free energies. VASP had its PBE-made files, a cubic box of 11 Å and the stated cutoff. Its error is against PySCF with all electrons, and includes those of its frozen cores, its overlapping spheres, its cutoff and its box, and that of PySCF's basis. The box's reached 3.5% in tests with Cs, at 3 eV. VASP's error is given as a percentage only where the all-electron repulsion is over 3 eV. A null is a run that didn't converge or finish, as VASP's may not where its spheres overlap far.", "values": [{"distance_Å": 0.6, "all_electrons_eV": 198.9, "VASP_eV": {"C and Ca_pv at 400 eV": 183.9, "C and Ca_sv at 400 eV": 184.5, "C_h_GW and Ca_sv_GW at 900 eV": 210.5}, "error_in_%": {"C and Ca_pv at 400 eV": -7.6, "C and Ca_sv at 400 eV": -7.3, "C_h_GW and Ca_sv_GW at 900 eV": 5.8}}, {"distance_Å": 0.7, "all_electrons_eV": 115.0, "VASP_eV": {"C and Ca_pv at 400 eV": 115.2, "C and Ca_sv at 400 eV": 108.9, "C_h_GW and Ca_sv_GW at 900 eV": 122.0}, "error_in_%": {"C and Ca_pv at 400 eV": 0.2, "C and Ca_sv at 400 eV": -5.3, "C_h_GW and Ca_sv_GW at 900 eV": 6.1}}, {"distance_Å": 0.8, "all_electrons_eV": 65.12, "VASP_eV": {"C and Ca_pv at 400 eV": 72.49, "C and Ca_sv at 400 eV": 68.04, "C_h_GW and Ca_sv_GW at 900 eV": 68.75}, "error_in_%": {"C and Ca_pv at 400 eV": 11.3, "C and Ca_sv at 400 eV": 4.5, "C_h_GW and Ca_sv_GW at 900 eV": 5.6}}, {"distance_Å": 0.9, "all_electrons_eV": 36.68, "VASP_eV": {"C and Ca_pv at 400 eV": 45.17, "C and Ca_sv at 400 eV": 42.12, "C_h_GW and Ca_sv_GW at 900 eV": 38.28}, "error_in_%": {"C and Ca_pv at 400 eV": 23.2, "C and Ca_sv at 400 eV": 14.8, "C_h_GW and Ca_sv_GW at 900 eV": 4.4}}, {"distance_Å": 1.0, "all_electrons_eV": 20.72, "VASP_eV": {"C and Ca_pv at 400 eV": 27.81, "C and Ca_sv at 400 eV": 25.03, "C_h_GW and Ca_sv_GW at 900 eV": 21.37}, "error_in_%": {"C and Ca_pv at 400 eV": 34.2, "C and Ca_sv at 400 eV": 20.8, "C_h_GW and Ca_sv_GW at 900 eV": 3.1}}, {"distance_Å": 1.1, "all_electrons_eV": 11.74, "VASP_eV": {"C and Ca_pv at 400 eV": 16.89, "C and Ca_sv at 400 eV": 14.38, "C_h_GW and Ca_sv_GW at 900 eV": 12.0}, "error_in_%": {"C and Ca_pv at 400 eV": 43.9, "C and Ca_sv at 400 eV": 22.5, "C_h_GW and Ca_sv_GW at 900 eV": 2.2}}, {"distance_Å": 1.2, "all_electrons_eV": 6.55, "VASP_eV": {"C and Ca_pv at 400 eV": 10.04, "C and Ca_sv at 400 eV": 7.986, "C_h_GW and Ca_sv_GW at 900 eV": 6.657}, "error_in_%": {"C and Ca_pv at 400 eV": 53.2, "C and Ca_sv at 400 eV": 21.9, "C_h_GW and Ca_sv_GW at 900 eV": 1.6}}, {"distance_Å": 1.3, "all_electrons_eV": 3.369, "VASP_eV": {"C and Ca_pv at 400 eV": 5.638, "C and Ca_sv at 400 eV": 4.131, "C_h_GW and Ca_sv_GW at 900 eV": 3.414}, "error_in_%": {"C and Ca_pv at 400 eV": 67.3, "C and Ca_sv at 400 eV": 22.6, "C_h_GW and Ca_sv_GW at 900 eV": 1.3}}, {"distance_Å": 1.4, "all_electrons_eV": 1.304, "VASP_eV": {"C and Ca_pv at 400 eV": 2.732, "C and Ca_sv at 400 eV": 1.726, "C_h_GW and Ca_sv_GW at 900 eV": 1.317}}, {"distance_Å": 1.5, "all_electrons_eV": -0.096, "VASP_eV": {"C and Ca_pv at 400 eV": 0.785, "C and Ca_sv at 400 eV": 0.157, "C_h_GW and Ca_sv_GW at 900 eV": -0.099}}, {"distance_Å": 1.6, "all_electrons_eV": -1.07, "VASP_eV": {"C and Ca_pv at 400 eV": -0.514, "C and Ca_sv at 400 eV": -0.9, "C_h_GW and Ca_sv_GW at 900 eV": -1.077}}, {"distance_Å": 1.8, "all_electrons_eV": -2.24, "VASP_eV": {"C and Ca_pv at 400 eV": -1.957, "C and Ca_sv at 400 eV": -2.137, "C_h_GW and Ca_sv_GW at 900 eV": -2.242}}]}, "run_times": ["a free atom's levels in PySCF, in r²SCAN and then Hartree–Fock, to choose its frozen core, 2 runs (1 atoms): 2 to 3 s each on 16 vCPUs (AMD EPYC).", "all-electron runs of a free atom in PySCF: a search of its configurations in r²SCAN, and then LDA, PBE0, ωB97M-V, Hartree–Fock, MP2 and CCSD(T), 2 runs (1 atoms): 6 to 37 s each on 16 vCPUs (AMD EPYC).", "all-electron runs of the pair at each distance in PySCF: a search of its configurations in r²SCAN, and then LDA, PBE0, ωB97M-V, Hartree–Fock, MP2 and CCSD(T) (2 atoms): 983 s on 16 vCPUs (Intel Xeon).", "a search of the pair's configurations, in all-electron Hartree–Fock in PySCF (2 atoms): 95 s on 16 vCPUs (AMD EPYC).", "all-electron r²SCAN single points without spin in PySCF, of the pair and its atoms (2 atoms): 24 s on 16 vCPUs (AMD EPYC)."]}